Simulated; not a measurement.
{"formula": "AgReCl4", "space_group": "P-1", "property": "relaxed structure and formation energy", "method": {"name": "r²SCAN+rVV10", "program": "our DFT code", "known_error": "On layered crystals in our tests, it missed measured formation enthalpies by 0.08 eV per atom and volumes by 1.9% on average. Its competing phases and elements may have used any of our builds. Put on one zero, their energies agreed within 0.13 meV per atom in nine of ten, but about one magnetic run in fifty ended in another state."}, "notes": ["DFT took every step of the relaxation. No distortion of lower symmetry was looked for, except any that an order of spins or orbitals brings, so the crystal may be unstable against one.", "The values with spin–orbit coupling rest on a further run, with no atom moved and the spins started along c. All the others leave it out. In our tests on six compounds, our DFT code and VASP differed by 0.01 eV per atom on average in the coupling's effect on the formation energy.", "The hull is built from a list of measured and predicted phases of these elements, in the same method. Most of those were relaxed by a learned potential and then loosely by DFT, which in a few left the potential's cell as it was.", "In our tests the cohesive energies of 22 transition metals missed by 0.4 eV per atom on average, and a compound carries its elements' errors in proportion.", "A label such as Cl1 counts that element's sites, in the structure's order.", "The formation energy is relative to fcc Ag, hcp Re and Cl₂ molecules.", "Our list of phases has no other structure of this formula, so none was compared.", "Without a U, the gap in r²SCAN+rVV10 of a compound with moments on an open d shell can be several times too narrow.", "The magnetic orders were compared without spin–orbit coupling, which is strong on Re, and can change which is lowest.", "r²SCAN+rVV10 can choose the wrong magnetic order, or give one to a crystal that really has none."], "caution": "Some of these results are doubtful; see the notes after them.", "structure": {"cell": {"a": 6.961, "b": 7.783, "c": 6.545, "alpha": 65, "beta": 76.05, "gamma": 61.81}, "sites": [["Ag", "2i", 0.218, 0.0246, 0.6325], ["Re", "2i", 0.3365, 0.5113, 0.4914], ["Cl", "2i", 0.2005, 0.8072, 0.174], ["Cl", "2i", 0.1034, 0.7197, 0.7011], ["Cl", "2i", 0.4022, 0.3126, 0.2763], ["Cl", "2i", 0.314, 0.2297, 0.8034]], "relaxed_in": "r²SCAN+rVV10", "before_relaxation": {"source": "a calculated one from the Alexandria database", "space_group": "P-1", "cell": {"a": 7.203, "b": 7.684, "c": 7.685, "alpha": 72.36, "beta": 88.78, "gamma": 64.4}, "sites": [["Ag", "2i", 0.2308, 0.1161, 0.3491], ["Re", "2i", 0.3418, 0.5127, 0.4735], ["Cl", "2i", 0.1534, 0.8448, 0.2731], ["Cl", "2i", 0.1739, 0.6239, 0.7111], ["Cl", "2i", 0.3603, 0.4055, 0.2165], ["Cl", "2i", 0.3755, 0.1874, 0.6484]]}}, "values": {"formation_energy_eV_per_atom": -0.797, "energy_above_hull_meV_per_atom": 38, "cohesive_energy_eV_per_atom": 3.53, "band_gap_eV": 1.29, "gap_is_direct": false, "least_direct_gap_eV": 1.46, "density_g_per_cm3": 5.12, "volume_Å3_per_atom": 23.58, "magnetic_order": "antiferromagnetic", "kind_of_order_is_decided_in_this_method": true, "net_moment_μB_per_formula_unit": 0.0, "formation_energy_with_spin_orbit_eV_per_atom": -0.782, "band_gap_with_spin_orbit_eV": 1.24, "dimensions_of_bonding": 2, "is_polar": false, "nearest_neighbours_Å": {"Re–Re": 2.23, "Re–Cl": 2.32, "Ag–Cl": 2.67}, "neighbours": {"Ag": "7 Cl at 2.67 to 3.22 Å", "Re": "1 Re at 2.23 Å and 4 Cl (2 at 2.32, 1 at 2.33 and 1 at 2.34 Å) [ReCl₄, all to one side, with angles of 86, 88, 152 and 153°]", "Cl1": "1 Re at 2.32 Å and 2 Ag at 2.80 and 3.22 Å", "Cl2": "1 Re at 2.34 Å and 2 Ag at 2.68 and 2.87 Å", "Cl3": "1 Re at 2.33 Å and 2 Ag at 2.67 and 2.99 Å", "Cl4": "1 Re at 2.32 Å and 1 Ag at 2.67 Å (Re–Cl–Ag 104°)"}, "shortest_distances_of_other_pairs_Å": {"Ag–Ag": 3.8, "Ag–Re": 3.8}, "lowest_mixture_of_other_formulas": [{"formula": "ReCl3", "space_group": "R-3m", "share_of_atoms": 0.667, "formation_energy_eV_per_atom": -0.916, "structure_is_from": "the Materials Project"}, {"formula": "AgCl", "space_group": "Fm-3m", "share_of_atoms": 0.333, "formation_energy_eV_per_atom": -0.673, "structure_is_from": "the Materials Project"}], "energy_above_that_mixture_meV_per_atom": 38}, "notes_on_the_results": {"notes": ["The crystal's relaxation moved far from the starting structure.", "Through its 7 Cl, Ag shares edges with 3 Ag and 2 Re, and corners with 3 Re. Through its 4 Cl, Re shares edges with 2 Ag, and corners with 3 Ag.", "The strongest bonds, judged by their lengths, form layers, and the shortest contact between those is Ag–Cl at 3.22 Å.", "The band gap is indirect, from the zone-boundary point k = (0.5, 0.5, 0.5) to a point near k = (0.29, 0.62, 0.07). The least direct gap lies at a point near k = (−0.33, 0.13, 0.33). Here k is in the reciprocal axes of the conventional cell."]}, "run_times": {"relaxation_and_ground_state": ["The learned potential PET-MAD, first guess at the structure, which DFT may not use (12 atoms): 13 s on 4 vCPUs (Intel Xeon).", "Our DFT code, r²SCAN+rVV10 single point, 42 runs: from 4 s (12 atoms, 144 k-points) to 53 s (24 atoms, 60 k-points, spin-polarised, light settings) on 16 vCPUs, summing to 11 min.", "Our DFT code, r²SCAN+rVV10 relaxation, 27 runs: from 6 s (12 atoms, 36 k-points, spin-polarised, 5 steps) to 56 s (12 atoms, 72 k-points, spin-polarised, 9 steps) on 16 vCPUs, summing to 11 min.", "Our DFT code, r²SCAN+rVV10 single point with band energies, 4 runs (12 atoms, spin-polarised): from 13 s (3×3×3 k-mesh, bands at 15 k-points) to 80 s (150 k-points, bands at 83 k-points) on 16 vCPUs, summing to 2.2 min.", "Our DFT code, r²SCAN+rVV10+SOC single point with band energies (12 atoms, 3×3×3 k-mesh, bands at 15 k-points): 42 s on 16 vCPUs (AMD EPYC).", "Together these used 6.8 vCPU-hours."]}}